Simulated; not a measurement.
{"formula": "K3CaPu2O6", "space_group": "C2/m", "property": "plasma frequency and Fermi velocity", "method": {"name": "r²SCAN+U (U = 1 eV on Pu)", "program": "The DFT code and BoltzTraP2 26.3.1", "known_error": "In our tests on 28 metals, its plasma frequencies missed the measured ones by 13% in the median and were mostly too high, most of all in the magnets Fe and FeSn, at 1.7 and 2.6 times the measured."}, "notes": ["BoltzTraP2 interpolated the bands from 6286 irreducible k-points. The sums over the Fermi surface are at 300 K, without spin–orbit coupling. The plasma frequency is Drude's, unscreened. All electrons are taken to have one mean free path λ, which isn't calculated. Correlations that make electrons heavier are left out.", "In reality an actinide's 5f bands are much changed by spin–orbit coupling and by correlation, which are left out, so these figures are only a rough guide wherever those bands reach the Fermi level.", "These figures depend on the U, and this method can leave a real Mott insulator metallic.", "These are the figures of the magnetic order that is given, and can change much with that order.", "The remaining notes are on the crystal's structure and ground state.", "r²SCAN+U can choose the wrong magnetic order, or give one to a crystal that really has none."], "caution": "Some of these results are doubtful; see the notes after them.", "structure": {"cell": {"a": 6.149, "b": 10.557, "c": 6.505, "beta": 108.04}, "sites": [["K", "2a", 0, 0, 0], ["K", "4g", 0, 0.338, 0], ["Ca", "2d", 0, 0.5, 0.5], ["Pu", "4h", 0, 0.167, 0.5], ["O", "4i", 0.2214, 0, 0.6907], ["O", "8j", 0.2372, 0.3266, 0.6891]], "relaxed_in": "r²SCAN+U (U = 1 eV on Pu)", "starting_structure": "a calculated one from the Alexandria database"}, "values": {"plasma_frequency_eV": 0.48, "rms_fermi_velocity_1e5_m_per_s": 0.72, "resistivity_times_mean_free_path_1e-16_ohm_m2": 183, "lowest_plasma_frequency_eV": 0.1, "highest_plasma_frequency_eV": 0.8, "resistivity_times_mean_free_path_along_best_axis_1e-16_ohm_m2": 68.6, "resistivity_times_mean_free_path_along_worst_axis_1e-16_ohm_m2": null, "spin_polarisation_of_current_percent": 100}, "ground_state": {"method": "r²SCAN+U", "program": "dft", "energy_above_hull_meV_per_atom": 0, "magnetic_order": "ferromagnetic", "kind_of_order_is_decided_in_this_method": false}, "notes_on_the_results": {"notes": ["The plasma frequency is 0.80 eV along a, 0.16 along b and 0.10 normal to the ab plane, with a root mean square of 0.48.", "The resistivity times λ is 68.6 × 10⁻¹⁶ Ω m² along a, 719 along b and 2100 normal to the ab plane, with a harmonic mean of 183. A product of over 999 isn't given as a value, since it is only rough, and the k-mesh's noise can make it far too low.", "The mean plasma frequency is 0.48 eV for the majority spin and 0.00 eV for the minority spin, which add in squares. In these sums the two spins have 0.28 and 0.00 states per eV and atom. With one relaxation time, the current's spin polarisation is 100%, in favour of the majority spin.", "A plasma frequency under 0.2 eV may be mostly the k-mesh's noise.", "The remaining notes are on the crystal's structure and ground state.", "The ground state's moments on plutonium are the spins alone, without the orbital moments that spin–orbit coupling brings. The real moments on plutonium, and their order, may be quite different, or they may vanish.", "The magnetic order is undecided, since the lowest states are too close to rank with confidence.", "The ground state's Fermi level lies about 0.2 eV above a gap of about 0.9 eV, with 1 electron between them for every 12 atoms, and about 0.4 eV below a gap of about 0.3 eV, with 1 hole between them for every 12 atoms.", "The crystal comes out as a metal with its U, which suits insulators: a U favours moments, and an order of charges or orbitals that would open a gap can be missed.", "Spin–orbit coupling takes the ground state's density of states at the Fermi level from 0.31 to 0.39 per eV per atom."]}, "run_times": {"this_property": ["r²SCAN+U single point with band energies, 17 runs (12 atoms, 8×8×8 k-mesh, spin-polarised): from 48 s (bands at 320 k-points) to 2.7 min (bands at 848 k-points) on 16 vCPUs, summing to 26 min.", "BoltzTraP2, band interpolation and Boltzmann transport, 4 runs (12 atoms, 2 bands): from 2 s (129 irreducible k-points) to 22 s (2,321 irreducible k-points) on 4 vCPUs, summing to 31 s.", "BoltzTraP2, band interpolation and Boltzmann transport (12 atoms, 2 bands, 6,286 irreducible k-points): 2.7 min on 32 vCPUs (AMD EPYC).", "Together these used 8.4 vCPU-hours."]}}